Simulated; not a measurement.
{"formula": "CaLaPt2P2", "space_group": "P-3m1", "property": "electric field gradients and quadrupole couplings", "method": {"name": "r²SCAN", "program": "dft", "known_error": "In our tests on 74 crystals, 83 quadrupole couplings of various elements lay typically 10% from the measured ones, and within 25% four times in five, though small ones can be far off."}, "notes": ["The gradients are for atoms at rest. Vzz is the tensor's principal value of largest size. A coupling is the size of eQVzz/h, for the isotope's tabulated quadrupole moment Q (Stone, IAEA, INDC(NDS)-0833, 2021).", "Spin–orbit coupling is left out, which can move the gradients at and beside Pt. In our tests it moved some heavy elements' by next to nothing, and Bi's in Bi₂Se₃ by over half."], "caution": "Some of these results are doubtful; see the notes after them.", "values": {"sites": {"Ca": {"Vzz_1e21_V_per_m2": -0.86, "asymmetry": 0.0, "isotope": "43Ca", "quadrupole_coupling_size_MHz": 0.851, "highest_NQR_line_MHz": 0.182}, "La": {"Vzz_1e21_V_per_m2": -3.52, "asymmetry": 0.0, "Vzz_axis": "along c", "isotope": "139La", "quadrupole_coupling_size_MHz": 17.5, "highest_NQR_line_MHz": 3.76}, "Pt": {"Vzz_1e21_V_per_m2": null}, "P": {"Vzz_1e21_V_per_m2": -4.63, "asymmetry": 0.0}}}, "structure": {"cell": {"a": 4.139, "c": 8.295}, "sites": [["Ca", "1a", 0, 0, 0], ["La", "1b", 0, 0, 0.5], ["Pt", "2d", "1/3", "2/3", 0.2435], ["P", "2d", "1/3", "2/3", 0.75]], "relaxed_in": "r²SCAN", "starting_structure": "a calculated one, made by putting other elements into a structure from the Materials Project or the Crystallography Open Database and relaxing it with the learned potential PET-OMat"}, "ground_state": {"method": "r²SCAN", "program": "dft", "energy_above_hull_meV_per_atom": 7, "magnetic_order": "none"}, "notes_on_the_results": {"notes": ["In 10²¹ V/m², Vzz comes out as +37.4 (asymmetry 0.00) at Pt. That isn't given as a value, since it's what is left of large parts that cancel, on which our codes have disagreed.", "At Ca and P, a coarser mesh of k-points may change the gradient by up to a quarter, or by 0.04 × 10²¹ V/m² where it is small."]}, "run_times": {"this_property": ["r²SCAN single point with electric field gradients (6 atoms, 4,000 k-points): 9 s on 16 vCPUs (AMD EPYC).", "r²SCAN single point with electric field gradients (6 atoms, 1,800 k-points): 19 s on 4 vCPUs (AMD EPYC).", "Together these used 3.7 vCPU-minutes."]}}